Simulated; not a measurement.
{"formula": "CaSn3", "space_group": "Pm-3m", "property": "relaxed structure and formation energy", "method": {"name": "r²SCAN", "program": "dft", "known_error": "On alloys and other crystals with few anions or none in our tests, it missed measured formation enthalpies by 0.05 eV per atom and volumes by 1.5% on average."}, "notes": ["A learned potential took the relaxation's first steps, and DFT finished it. No distortion of lower symmetry was looked for, except any that an order of spins or orbitals brings, so the crystal may be unstable against one.", "The values with spin–orbit coupling rest on a further run, with no atom moved. All the others leave it out.", "The hull is built from a list of measured and predicted phases of these elements, in the same method. Most of those were relaxed by a learned potential and then loosely by DFT, which in a few left the potential's cell as it was.", "The states at the Fermi level are averaged over about 0.1 eV.", "The formation energy is relative to fcc Ca and grey Sn.", "r²SCAN puts grey tin, the reference for Sn, about 0.1 eV per atom too far below white tin, the metal (against the real difference in Mehl et al., arXiv:2010.07168). So a metal's formation energy can be about 0.1 eV too high for each Sn atom, as our fit to measured intermetallics also finds, with a wide scatter. That changes its energy above the hull only where elemental Sn is a competing phase."], "caution": "Some of these results are doubtful; see the notes after them.", "structure": {"cell": {"a": 4.739}, "sites": [["Ca", "1a", 0, 0, 0], ["Sn", "3c", 0, 0.5, 0.5]], "relaxed_in": "r²SCAN", "before_relaxation": {"source": "a measured one from the Crystallography Open Database", "space_group": "Pm-3m", "cell": {"a": 4.732}, "sites": [["Ca", "1a", 0, 0, 0], ["Sn", "3c", 0, 0.5, 0.5]]}}, "values": {"formation_energy_eV_per_atom": -0.358, "energy_above_hull_meV_per_atom": 53, "cohesive_energy_eV_per_atom": 3.32, "band_gap_eV": 0.0, "states_at_fermi_level_per_eV_per_atom": 0.24, "unenhanced_sommerfeld_coefficient_mJ_per_K2_per_mol_of_atoms": 0.56, "density_g_per_cm3": 6.18, "volume_Å3_per_atom": 26.61, "magnetic_order": "none", "formation_energy_with_spin_orbit_eV_per_atom": -0.356, "band_gap_with_spin_orbit_eV": 0.0, "states_at_fermi_level_with_spin_orbit_per_eV_per_atom": 0.26, "dimensions_of_bonding": 3, "is_polar": false, "nearest_neighbours_Å": {"Ca–Sn": 3.35}, "neighbours": {"Ca": "12 Sn at 3.35 Å [cuboctahedron]", "Sn": "4 Ca at 3.35 Å and 8 Sn at 3.35 Å [cuboctahedron]"}, "lowest_mixture_of_other_formulas": [{"formula": "CaSn2", "space_group": "R-3m", "share_of_atoms": 0.75, "formation_energy_eV_per_atom": -0.548, "structure_is_by_analogy": true}, {"formula": "Sn", "share_of_atoms": 0.25}], "energy_above_that_mixture_meV_per_atom": 53}, "measured": ["Measured at an unlisted temperature: a = 4.732 Å (Wyckoff, The Structure of Crystals, supplement to the second edition, 1935; COD 5910066). Cells that old were often given in kX units, and so may be 0.2% too short. The relaxed volume is 0.4% larger.", "The measured enthalpy of formation is −0.466 ± 0.044 eV per atom, at 298 K, taken here to be of the form with space group Pm-3m (quoted by Du et al., Digest Journal of Nanomaterials and Biostructures, 2016).", "A measured enthalpy of formation is usually for about 298 K, and from the elements in their standard states. It includes zero-point motion and the heat that the compound and its elements take up from 0 K, which a calculated formation energy leaves out.", "Measured: density 6.01 g/cm³ (273 K).", "Measured: density 5.989 g/cm³ (298 K).", "Measured: formation enthalpy -180 kJ/mol, or -0.4664 eV/atom.", "Measured: formation enthalpy -0.466 eV/atom (298 K).", "Measured: formation enthalpy -179.9 kJ/mol (powder, 298 K, experimental value quoted from Kubaschewski and Villa).", "Measured: volume 26.49 Å³/atom (diffraction)."], "notes_on_the_results": {"notes": ["Learned potentials relaxed some other structures of this formula and put them higher, and DFT didn't calculate them, so one may still be lower. The nearest are in space groups R-3m and P6_3/mmc, and are estimated to lie about 15 and 40 meV per atom higher.", "The relaxed crystal is itself among the listed phases, one from the Materials Project, and the Materials Project or the COD lists a sample in its space group.", "No moments survive from a start with parallel spins."]}, "run_times": {"relaxation_and_ground_state": ["r²SCAN single point, 3 runs (4 atoms): from 3 s (5×5×5 k-mesh, spin-polarised) to 7 s (500 k-points, spin-polarised, light settings) on 4 vCPUs (AMD EPYC), summing to 13 s.", "r²SCAN relaxation, 2 runs (4 atoms): 3 s (500 k-points, 3 steps) and 27 s (2,048 k-points, 4 steps) on 4 vCPUs.", "r²SCAN single point with band energies (4 atoms, 500 k-points, bands at 85 k-points): 6 s on 4 vCPUs (Intel Xeon 6975P-C).", "r²SCAN single point with density of states (4 atoms, 1,372 k-points): 12 s on 4 vCPUs (Intel Xeon Platinum 8488C).", "r²SCAN+SOC single point with density of states (4 atoms, 1,372 k-points): 67 s on 4 vCPUs (Intel Xeon Platinum 8488C).", "Together these used 8.5 vCPU-minutes."]}}